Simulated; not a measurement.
{"formula": "La2AlTe", "space_group": "Cmcm", "property": "electric field gradients and quadrupole couplings", "method": {"name": "r²SCAN+rVV10", "program": "dft", "known_error": "In our tests on 74 crystals, none a known magnet or with a U, 83 quadrupole couplings lay typically 10% from the measured ones, but small ones can be far off, and in four salts with nearly degenerate d orbitals Fe's Mössbauer splittings were mostly 1.6 to 3 times too large."}, "notes": ["The gradients are for atoms at rest. Vzz is the tensor's principal value of largest size. A coupling is the size of eQVzz/h, for the isotope's tabulated quadrupole moment Q (Stone, IAEA, INDC(NDS)-0833, 2021). A site's number counts its element's sites in the structure's order.", "Spin–orbit coupling is left out, which can move the gradients at and beside Te. In our tests it moved some heavy elements' by next to nothing, and Bi's in Bi₂Se₃ by over half.", "The gradients are those of the magnetic state, whose order, uneven filling of the orbitals or slight distortion can give a site a gradient or an asymmetry that the structure's symmetry forbids. Where it makes a site's atoms differ, the largest is given. An NQR line leaves out the hyperfine field of that order, which would split it."], "caution": "Some of these results are doubtful; see the notes after them.", "values": {"sites": {"La1": {"Vzz_1e21_V_per_m2": -3.71, "asymmetry": 0.84, "isotope": "139La", "quadrupole_coupling_size_MHz": 18.5, "highest_NQR_line_MHz": 3.66}, "La2": {"Vzz_1e21_V_per_m2": -1.64, "asymmetry": 0.27, "isotope": "139La", "quadrupole_coupling_size_MHz": 8.18, "highest_NQR_line_MHz": 1.74}, "Al": {"Vzz_1e21_V_per_m2": -1.19, "asymmetry": 0.75, "Vzz_axis": "along a", "isotope": "27Al", "quadrupole_coupling_size_MHz": 4.2, "highest_NQR_line_MHz": 1.16}, "Te": {"Vzz_1e21_V_per_m2": -2.44, "asymmetry": 0.72}}}, "structure": {"cell": {"a": 4.675, "b": 24.743, "c": 4.431}, "sites": [["La", "4c", 0, 0.063, 0.25], ["La", "4c", 0, 0.3257, 0.25], ["Al", "4c", 0, 0.4663, 0.25], ["Te", "4c", 0, 0.1934, 0.25]], "relaxed_in": "r²SCAN+rVV10", "starting_structure": "a calculated one from the Alexandria database"}, "ground_state": {"method": "r²SCAN+rVV10", "program": "dft", "energy_above_hull_meV_per_atom": 33, "magnetic_order": "antiferromagnetic"}, "notes_on_the_results": {"notes": ["By Löwdin's projections, Al's p orbital along the axis of Vzz holds 0.87 electrons, and the two across it 0.78 each on average. These counts move charge from anions to cations, so they compare only between sites with like neighbours, and to about 0.03 electron. In our tests an imbalance of under 0.2 electron followed the gradient poorly.", "At La1, La2 and Te, a coarser mesh of k-points may change the gradient by up to a quarter, or by 0.04 × 10²¹ V/m² where it is small.", "Where the asymmetry is near 1, Vzz's sign and axis say little.", "The remaining notes are on the crystal's structure and ground state.", "Each spin is spread over several atoms or lies between them. The spin density's absolute value adds up to 0.71 μB per formula unit, and the moments within atomic spheres, without their signs, to 0.24. The state that counts as parallel spins has a net moment of 0.22 μB per formula unit, though part of that state's own spin density is opposed, so that its absolute value adds up to 0.35. DFT often gives a metal weak moments that the real one lacks, so this one's may not be real."]}, "run_times": {"this_property": ["r²SCAN+rVV10 single point with electric field gradients (16 atoms, 396 k-points, spin-polarised): 93 s on 16 vCPUs (Intel Xeon).", "r²SCAN+rVV10 single point with electric field gradients (16 atoms, 180 k-points, spin-polarised): 3.7 min on 4 vCPUs (Intel Xeon).", "r²SCAN+rVV10 single point (16 atoms, 168 k-points, spin-polarised): 6.4 min on 4 vCPUs (Intel Xeon).", "Together these used 65 vCPU-minutes."]}}